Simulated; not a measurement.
{"formula": "Sr2Ti2O5", "space_group": "Cmmm", "property": "orbital make-up of the electronic states", "method": {"name": "r²SCAN+U (U = 1.4 eV on Ti), with Löwdin's projections of the states", "program": "our DFT code", "known_error": "In our tests on eleven compounds of Cr to Ni, VASP's U, which acts on other orbitals than our DFT code's, gave the d states 1 to 9 points more of the valence edge, in one made the lowest empty state another band's, and moved the d states' centre up by up to 0.4 eV and the anion's p down by up to 0.6 in the five where those were compared, while another choice of orbitals often changes a share by 10 to 60% of itself."}, "notes": ["Our DFT code projects the states on free atoms' orbitals, made orthogonal by Löwdin's method, and our own script averages over energy, so counts and shares are approximate.", "A shell's centre is the mean energy of the middle 80% of its filled states, over all its element's atoms, and its marks are the means around their 10% and 90% points. Its count includes its share of the bonds, so a formally empty shell has one too.", "What a shell has below the lowest energy that is counted, as in the 2s bands of N, O and F, is left out, so its count can be short.", "Energies are from the Fermi level, and states are counted down to −12 eV. A shell may have gaps between its marks, so its centre is a mean and needn't be a level. Weight in a distant band can pull a mark far out, and the centre too.", "The U lowers the filled states of the shell that it acts on and raises the empty ones, so these figures depend on its size.", "Densities of states are of both spins, and are converged to about 5%, except beside narrow peaks and in dips. Those at the Fermi level are averaged over about 0.1 eV, so beside a steep edge they take in its tail.", "The rest of the states lies in shells that aren't named, such as most elements' outer s, or in no orbital, as between the atoms. Most metals' empty p shells aren't projected on, so their neighbours' counts and shares take in part of that weight.", "The empty d shell of Sr is projected on for the shares, and not for the counts.", "The d shell of Sr is wide enough to take in part of the neighbours' states, so its weight at the Fermi level can be too high.", "The remaining notes are on the crystal's structure and ground state.", "r²SCAN+U can choose the wrong magnetic order, or give one to a crystal that really has none.", "A U can give moments to a compound with one d electron that really has none, as it does the metal SrVO₃, and VO₂, whose ions really pair."], "caution": "The crystal's structure or ground state is in some doubt; see the notes after the results.", "structure": {"cell": {"a": 7.685, "b": 8.054, "c": 3.85}, "sites": [["Sr", "4i", 0, 0.2579, 0], ["Ti", "4h", 0.2467, 0, 0.5], ["O", "2c", 0.5, 0, 0.5], ["O", "4f", 0.25, 0.25, 0.5], ["O", "4g", 0.2077, 0, 0]], "relaxed_in": "r²SCAN+U (U = 1.4 eV on Ti)", "starting_structure": "a calculated one from the Materials Project"}, "values": {"filled_shells": {"Ti 3d": {"electrons_per_atom": 2.2, "centre_eV": -4.59, "lower_mark_eV": -6.8, "upper_mark_eV": -0.5}, "O 2p": {"electrons_per_atom": 5.1, "centre_eV": -5.32, "lower_mark_eV": -6.7, "upper_mark_eV": -3.8}}, "states_at_the_fermi_level_per_eV_per_atom": 0.013, "mean_states_per_eV_per_atom_in_ranges_from_the_fermi_level": {"−1.5 to 0 eV": 0.15, "−0.3 to 0 eV": 0.052, "0 to 0.3 eV": 0.053, "0 to 1.5 eV": 0.41}, "shares_at_the_fermi_level_percent": {"Ti 3d": 77, "O 2p": 15, "Sr 4d": 5, "the rest": 3}, "states_at_the_fermi_level_per_eV_per_atom_of_its_element": {"Sr 4d": 0.003, "Ti 3d": 0.044, "O 2p": 0.003}}, "ground_state": {"method": "r²SCAN+U", "program": "our DFT code", "energy_above_hull_meV_per_atom": 79, "magnetic_order": "antiferromagnetic"}, "notes_on_the_results": {"notes": ["Within 1.5 eV of the Fermi level the density of states, per eV and atom and averaged over about 0.1 eV, is highest (0.85) at the upper end of that range. Within 1.5 eV of the Fermi level it is lowest (0.012) at +0.05 eV.", "The remaining notes are on the crystal's structure and ground state.", "Another structure of this formula, one from the Materials Project in space group Cm, lies 16 meV per atom below the crystal.", "The lowest calculated mixture of competing phases rests on the fitted energy of Ti, with which that metal's compounds are usually off by 0.1 eV for each of its atoms, and seldom by over 0.3. Alloys and other metal-rich compounds of Ti are left out in r²SCAN+U, and one of them might lower the mixture.", "The electrons with a U may settle in several states, and this is the lowest that a search found in this cell.", "The crystal comes out as a metal with its U, which suits insulators: a U favours moments, and an order of charges or orbitals that would open a gap can be missed."]}, "run_times": {"this_property": ["Our DFT code, r²SCAN+U single point with density of states, 2 runs (18 atoms, 245 k-points, 1,296-point k-mesh for the density of states, spin-polarised): 50 to 61 s each on 16 vCPUs (AMD EPYC).", "Of these, the runs added for the analysis of the shells (methods run: r²SCAN+U) used 16 vCPU-minutes.", "Of these, the runs added for the analysis of the Fermi level (methods run: r²SCAN+U) used 13 vCPU-minutes.", "A calculation may also rest on runs that weren't added for it."]}}